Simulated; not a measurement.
{"formula": "SrMg3(P2O7)2", "space_group": "P2_1/c", "property": "electric field gradients and quadrupole couplings", "method": {"name": "r²SCAN", "program": "dft", "known_error": "In our tests on 74 crystals, 83 quadrupole couplings of various elements lay typically 10% from the measured ones, and within 25% four times in five, though small ones can be far off."}, "notes": ["The gradients are for atoms at rest. Vzz is the tensor's principal value of largest size. A coupling is the size of eQVzz/h, for the isotope's tabulated quadrupole moment Q (Stone, IAEA, INDC(NDS)-0833, 2021). A site's number counts its element's sites in the structure's order.", "The remaining notes are on the crystal's structure and ground state.", "The gap in r²SCAN is typically 20 to 30% too narrow, by our tests."], "values": {"sites": {"Sr": {"Vzz_1e21_V_per_m2": -4.48, "asymmetry": 0.52, "isotope": "87Sr", "quadrupole_coupling_size_MHz": 33.0, "highest_NQR_line_MHz": 5.39}, "Mg1": {"Vzz_1e21_V_per_m2": 1.07, "asymmetry": 0.75, "Vzz_axis": "at 82° to its shortest bond (to O)", "isotope": "25Mg", "quadrupole_coupling_size_MHz": 5.14, "highest_NQR_line_MHz": 1.42}, "Mg2": {"Vzz_1e21_V_per_m2": 0.97, "asymmetry": 0.26, "Vzz_axis": "at 79° to its shortest bond (to O)", "isotope": "25Mg", "quadrupole_coupling_size_MHz": 4.65, "highest_NQR_line_MHz": 1.38}, "P1": {"Vzz_1e21_V_per_m2": 5.91, "asymmetry": 0.56}, "P2": {"Vzz_1e21_V_per_m2": 6.18, "asymmetry": 0.24}, "O1": {"Vzz_1e21_V_per_m2": 8.5, "asymmetry": 0.22, "isotope": "17O", "quadrupole_coupling_size_MHz": 5.26, "highest_NQR_line_MHz": 1.56}, "O2": {"Vzz_1e21_V_per_m2": 8.51, "asymmetry": 0.54, "isotope": "17O", "quadrupole_coupling_size_MHz": 5.27, "highest_NQR_line_MHz": 1.5}, "O3": {"Vzz_1e21_V_per_m2": 13.1, "asymmetry": 0.48, "isotope": "17O", "quadrupole_coupling_size_MHz": 8.09, "highest_NQR_line_MHz": 2.33}, "O4": {"Vzz_1e21_V_per_m2": 8.51, "asymmetry": 0.26, "isotope": "17O", "quadrupole_coupling_size_MHz": 5.27, "highest_NQR_line_MHz": 1.56}, "O5": {"Vzz_1e21_V_per_m2": 8.65, "asymmetry": 0.48, "isotope": "17O", "quadrupole_coupling_size_MHz": 5.35, "highest_NQR_line_MHz": 1.54}, "O6": {"Vzz_1e21_V_per_m2": 8.47, "asymmetry": 0.72, "isotope": "17O", "quadrupole_coupling_size_MHz": 5.24, "highest_NQR_line_MHz": 1.45}, "O7": {"Vzz_1e21_V_per_m2": 9.49, "asymmetry": 0.4, "isotope": "17O", "quadrupole_coupling_size_MHz": 5.87, "highest_NQR_line_MHz": 1.71}}}, "structure": {"cell": {"a": 7.48, "b": 7.68, "c": 9.501, "beta": 112.17}, "sites": [["Sr", "2a", 0, 0, 0], ["Mg", "2b", 0.5, 0, 0], ["Mg", "4e", 0.3157, 0.124, 0.4719], ["P", "4e", 0.1046, 0.0586, 0.7015], ["P", "4e", 0.3873, 0.7048, 0.194], ["O", "4e", 0.0981, 0.5203, 0.8074], ["O", "4e", 0.1271, 0.1794, 0.5841], ["O", "4e", 0.1799, 0.6302, 0.1771], ["O", "4e", 0.2337, 0.1174, 0.8641], ["O", "4e", 0.3442, 0.6231, 0.6111], ["O", "4e", 0.4712, 0.5771, 0.1129], ["O", "4e", 0.4964, 0.711, 0.3648]], "relaxed_in": "r²SCAN", "starting_structure": "a guess, made by putting other elements into another crystal's structure, and relaxing or resizing it with learned potentials"}, "ground_state": {"method": "r²SCAN", "program": "dft", "energy_above_hull_meV_per_atom": 0, "magnetic_order": "none"}, "run_times": {"this_property": ["r²SCAN single point with electric field gradients (44 atoms, 80 k-points): 18 s on 16 vCPUs (AMD EPYC)."]}}